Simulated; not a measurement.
{"material": "anatase TiO₂, as a (101) film at −2% biaxial strain", "wanted": "its permittivity, soft modes and gap, as a capacitor's dielectric", "series": ["anatase TiO₂, as a (hkl) film at −2% biaxial strain: the film's plane changes", "anatase TiO₂, as a (101) film under biaxial strain: the strain changes"], "method": "Plane-wave PAW DFT in VASP 6.6.1 (a patched build, r10), at 0 K and without spin, in a neutral periodic cell, Ti₈O₁₆. It has a cutoff of 600 eV, mostly the GW potentials, a correction for Pulay stress, and 8 k-points, moved a quarter of a step off Γ. The learned potential PET-MAD searched for distortions from 33 shaken starts, and PBEsol relaxed its lowest minimum. Each functional relaxed the atoms and the lattice itself, and went on downhill wherever a vibration at Γ was unstable, alone or with a strain, whose stiffness was taken from the learned potential. So only distortions with this cell's period were tried. The film is a bulk cell with no surfaces, which can stretch and shear out of its plane. Its strain is counted from the stress-free cell's lattice in the same functional, made tetragonal at its own volume, and is positive in tension. Force constants are by central differences: along all 69 directions in PBEsol, and along the soft and polar ones (15 in r²SCAN+rVV10 and 15 in the LDA) in the others, with PBEsol's between the rest. Optical permittivities and Born charges are by perturbation theory, which VASP doesn't have for meta-GGAs. So each permittivity that is labelled r²SCAN+rVV10 has that functional's structure and forces, but PBEsol's optical part and Born charges on that structure. For fields of 1 MV/cm, the atoms are relaxed at fixed strain under the field's forces on their zero-field Born charges, with the symmetry that the field leaves. Gaps are on a finer mesh through Γ. A hybrid's is for the r²SCAN+rVV10 structure, as PBEsol's gap there plus the hybrid's change from it on a coarse mesh. The dielectric-dependent hybrid is PBE0 with its share of exact exchange set to 1 over PBEsol's mean optical permittivity there. G₀W₀'s gap is likewise PBEsol's plus its change, from PBEsol's orbitals in the primitive cell, with full-frequency screening and the basis extrapolated from cutoffs of 250 and 400 eV.", "definitions": "Permittivities are relative and at fixed strain, for one domain with classical ions at 0 K, and have no part from moving walls, hopping defects or carriers. a, b and c are the conventional axes of the ideal anatase structure, as this cell deforms them. Where it shears them, values along a, b and c are along the three perpendicular directions that lie nearest to them. A mean is a third of the trace. A numerical range is for every force constant being 0.1 eV/Å² stiffer or softer, and a permittivity is given as over a value where a direction that carries a dipole is too flat to resolve. The permittivity between two fields is the change in electric displacement over the change in field, each applied to the relaxed cell. An axis's soft mode is the lowest transverse vibration that gives at least a tenth of the ions' permittivity along it, or else the one that gives most. Where several give about a tenth, a slight change in the forces can change which that is. Even with no strain, a film's plane can split equal vibrations, and so their share. A negative frequency is an imaginary one. A polar distortion is one that allows a polarisation which the ions on their ideal sites wouldn't, and may be only a dopant's off-centring. Shifts are from the nearest ideal sites, less the anions' mean shift. Their polarisation has no part from the electrons, and includes that of the atoms that move around a dopant or vacancy, which isn't ferroelectricity. Space groups hold within 0.012 Å, and coordinations are Hoppe's effective ones. A cell's framework is the bonds of the cations on Ti's sites, up to 1.3 times each one's mean length. The cell counts as its phase while it keeps most of the ideal framework's bonds, gains few others, and keeps roughly its shape, so it may be tilted, distorted, or rebuilt around a dopant.", "known_errors": ["Against measurements, where the first method is judged by marks that were set beforehand. In these checks alone, a cell with any polar distortion counts as having a 1/ε of 0, since none of the measured crystals is ferroelectric.", "1/ε of rutile, anatase, SnO₂ and GeO₂ at room temperature, in r²SCAN+rVV10, PBEsol and the LDA: 7 values are off by a mean 27%, 31% and 21%, or with signs −23%, −31% and −19% (mark 20%). That misses.", "1/ε of rutile, titanates and BaZrO₃ under 50 K, in r²SCAN+rVV10, PBEsol and the LDA: 6 values are off by a mean 32%, 49% and 31%, or with signs −27%, −49% and −2.7% (mark 20%). That misses.", "1/ε between undoped oxides or their axes, in r²SCAN+rVV10, PBEsol and the LDA: 20 changes are off by 23%, 24% and 26% of their mean size (mark 50%); the sign is right in 20, 20 and 20 of 20 (mark 80%). That passes. Scored again afterwards, with each polar cell's own permittivity: 20 changes are off by 24%, 26% and 26% of their mean size; the sign is right in 20, 19 and 20 of 20.", "Anatase's soft mode under strain, with no measurement on strained rutile, in r²SCAN+rVV10, PBEsol and the LDA: 3 changes are off by 113%, 121% and 62% of their mean size (mark 50%); the sign is right in 3, 3 and 3 of 3 (mark 100%). That misses.", "SrTiO₃'s permittivity between ±1 MV/cm at room temperature, from a fit that is probably extrapolated, and which of two directions in rutile a field lowers more, in r²SCAN+rVV10, PBEsol and the LDA: 1 value is off by 39%, 54% and 17%, or with signs 39%, 54% and 17% (mark 30%); the sign is right in 1, 1 and 1 of 1 (mark 100%). That misses.", "Undoped oxides' soft modes at room temperature, in r²SCAN+rVV10, PBEsol and the LDA: 11 values are off by a mean 17%, 27% and 15%, or with signs −14%, −27% and −9% (mark 15%). That misses.", "Lattice constants from rutile to RuO₂, IrO₂ and SnO₂, in r²SCAN+rVV10, PBEsol and the LDA: 6 changes are off by 10%, 17% and 16% of their mean size (mark 20%); the sign is right in 6, 6 and 6 of 6 (mark 100%). That passes.", "Undoped oxides' lattice constants at room temperature, in r²SCAN+rVV10, PBEsol and the LDA: 12 values are off by a mean 0.2%, 0.3% and 1.2%, or with signs −0.2%, −0.3% and −1.2% (mark 0.5%). That passes.", "Undoped oxides' optical permittivity, which for the first method is PBEsol's on its structure, in r²SCAN+rVV10, PBEsol and the LDA: 7 values are off by a mean 15%, 16% and 15%, or with signs 15%, 16% and 15% (mark 10%). That misses.", "Undoped oxides' gaps, mostly optical ones, in HSE06, the dielectric-dependent hybrid, r²SCAN+rVV10, PBEsol and the LDA: 18 values are off by a mean 8%, 6%, 29%, 42% and 40%, or with signs −2.6%, 3.0%, −29%, −42% and −40% (mark 10%); 11 changes are off by 38%, 20%, 38%, 48% and 43% of their mean size (mark 50%); the sign is right in 10, 11, 10, 9 and 10 of 11 (mark 80%). That passes.", "A ferroelectric cell's permittivity is that of one frozen domain. So a dopant or strain that makes it more polar can lower it here, and yet raise it at room temperature, by bringing the Curie point nearer. No such permittivity has a check against measurements.", "A finer k-mesh moved a soft mode's force constant by up to 0.1 eV/Å² in rutile, anatase and SrTiO₃, which is about 3% of a permittivity of 100, and 30% of one of 1,000. Equivalent axes can differ by as much. Four cases were repeated whole on finer meshes, which moved their gaps by under 1%.", "In the first 63 repeats in Quantum ESPRESSO, with other potentials, PBEsol's 1/ε differed by a median 3%. Soft crystals differed more: KTaO₃'s permittivity was about 330 here and 2,500 there, and BaO's 109 and 75.", "The learned potential slightly favours polar forms. Of the first 135 cells that were searched again from another seed, two ended lower, by 1 and 4 meV per formula unit. "], "static_permittivity_normal_to_the_film": {"r²SCAN+rVV10": 63.2, "PBEsol": 70.2, "LDA": 58.6}, "static_permittivity_along_a_b_c": {"r²SCAN+rVV10": [63.2, 41.9, 26.1], "PBEsol": [70.5, 44.5, 27.5], "LDA": [58.8, 39.5, 25.6]}, "mean_static_permittivity": {"r²SCAN+rVV10": 43.7, "PBEsol": 47.5, "LDA": 41.3}, "principal_static_permittivities": {"r²SCAN+rVV10": [24.7, 41.9, 64.6], "PBEsol": [26.1, 44.5, 71.9], "LDA": [24.5, 39.5, 59.9]}, "optical_permittivity_along_a_b_c": {"PBEsol on the r²SCAN+rVV10 structure": [6.64, 7.04, 6.2], "PBEsol": [6.62, 7.03, 6.2], "LDA": [6.67, 7.06, 6.21]}, "normal to the film": {"static_permittivity's_numerical_range": {"r²SCAN+rVV10": [62.2, 64.3], "PBEsol": [69.0, 71.6], "LDA": [57.7, 59.5]}, "permittivity_between_fields_of_±1_MV_per_cm": {"r²SCAN+rVV10": 62.6, "PBEsol": 69.0, "LDA": 58.2}, "polarisation_gained_in_each_field_uC_per_cm2": {"r²SCAN+rVV10": [5.45, 5.45], "PBEsol": [6.03, 6.03], "LDA": [5.07, 5.07]}, "energy_stored_in_each_field_J_per_cm3": {"r²SCAN+rVV10": [2.7, 2.7], "PBEsol": [2.97, 2.97], "LDA": [2.53, 2.53]}}, "soft_mode_along_a_b_c_per_cm": {"r²SCAN+rVV10": [214, 280, 354], "PBEsol": [200, 266, 342], "LDA": [214, 274, 362]}, "its_share_of_the_ions'_permittivity": {"r²SCAN+rVV10": [0.85, 0.66, 0.94], "PBEsol": [0.85, 0.66, 0.94], "LDA": [0.8, 0.61, 0.96]}, "the_cell's_lowest_and_highest_optical_vibration_per_cm": {"PBEsol": [59, 830]}, "gap_eV": {"r²SCAN+rVV10": 2.56, "PBEsol": 2.17, "LDA": 2.15, "HSE06": 3.71, "dielectric-dependent hybrid": 3.52, "G₀W₀": 3.91}, "dielectric-dependent_hybrid's_share_of_exact_exchange": 0.151, "space_group": {"r²SCAN+rVV10": "C2/m", "PBEsol": "C2/m", "LDA": "C2/m"}, "a_b_c_A": {"r²SCAN+rVV10": [3.818, 3.699, 9.436], "PBEsol": [3.815, 3.694, 9.463], "LDA": [3.783, 3.667, 9.382]}, "angles_deg": {"r²SCAN+rVV10": [90.0, 87.8, 90.0], "PBEsol": [90.0, 87.8, 90.0], "LDA": [90.0, 87.6, 90.0]}, "volume_per_formula_unit_A3": {"r²SCAN+rVV10": 33.3, "PBEsol": 33.31, "LDA": 32.52}, "mean_polar_shift_of_Ti_along_a_b_c_A": {"r²SCAN+rVV10": [0.0, 0.0, 0.0], "PBEsol": [0.0, 0.0, 0.0], "LDA": [0.0, 0.0, 0.0]}, "as_a_film": {"normal_along_a_b_c": [0.93, 0.0, 0.36], "mean_stress_in_the_plane_GPa": {"r²SCAN+rVV10": -6.0, "PBEsol": -5.5, "LDA": -5.9}, "energy_over_the_stress-free_cell_meV_per_formula_unit": {"r²SCAN+rVV10": 25.1, "PBEsol": 23.7, "LDA": 24.5}}, "what_explains_them_in_r²SCAN+rVV10": {"by_element": {"Ti": {"mean_bond_A": 1.933, "shortest_bond_A": 1.896, "coordination": 5.9, "largest_shift_A": 0.06, "mean_PBEsol_born_charge_along_a_b_c_e": [6.31, 6.78, 5.66]}, "O": {"largest_shift_A": 0.06, "mean_PBEsol_born_charge_along_a_b_c_e": [-3.16, -3.39, -2.83]}}, "framework's_bonds": {"ideal": 48, "lost": 0, "new": 0}, "valence_edge": {"over_the_mean_potential_at_the_oxygen_cores_eV": 122.31, "elements'_shares": {"O": 0.97}}, "conduction_edge": {"over_the_mean_potential_at_the_oxygen_cores_eV": 124.87, "elements'_shares": {"Ti": 0.98}}}, "changes": {"from": "anatase TiO₂, as a (101) film at 0% biaxial strain", "1000 over the static permittivity normal to the film": {"r²SCAN+rVV10": -2.8, "PBEsol": -2.8, "LDA": -3.0, "methods_agree_on_the_sign": "yes"}, "1000 over the mean static permittivity": {"r²SCAN+rVV10": 1.9, "PBEsol": 1.8, "LDA": 1.8, "methods_agree_on_the_sign": "yes"}, "the permittivity between fields of ±1 MV/cm normal to the film": {"r²SCAN+rVV10": 9.2, "PBEsol": 10.7, "LDA": 8.6, "methods_agree_on_the_sign": "yes"}, "the gap, in eV": {"r²SCAN+rVV10": 0.01, "PBEsol": 0.03, "LDA": 0.04, "HSE06": 0.02, "dielectric-dependent hybrid": 0.02, "methods_agree_on_the_sign": "too close to tell"}}, "second_code": {"method": "PBEsol in Quantum ESPRESSO 7.5, with PseudoDojo's norm-conserving potentials at 100 Ry, on VASP's PBEsol structure and k-points. It has its own optical permittivity, Born charges and forces, with the ions free only along VASP's responses to fields. A negative inverse means that this structure is unstable there.", "1000_over_each_principal_static_permittivity": {"VASP": [13.9, 22.5, 38.3], "Quantum ESPRESSO": [14.6, 23.4, 38.7]}, "mean_optical_permittivity": {"VASP": 6.62, "Quantum ESPRESSO": 6.52}, "its_pressure_less_VASP's_GPa": -0.5}, "r²SCAN+rVV10_structure": {"cell_A": [[3.817, 3.699, 0.098], [3.817, -3.699, 0.098], [-0.118, 0.0, -9.435]], "fractional_positions": {"Ti": "0.9931 0.4931 0.5030; 0.4931 0.9931 0.5030; 0.2569 0.2569 0.2470; 0.9931 0.9931 0.0030; 0.2569 0.7569 0.7470; 0.7569 0.2569 0.7470; 0.7569 0.7569 0.2470; 0.4931 0.4931 0.0030", "O": "0.0076 0.5076 0.2911; 0.0034 0.5034 0.7090; 0.0076 0.0076 0.7911; 0.5076 0.0076 0.2911; 0.2466 0.2466 0.0410; 0.2424 0.2424 0.4589; 0.5034 0.0034 0.7090; 0.0034 0.0034 0.2090; 0.2466 0.7466 0.5410; 0.2424 0.7424 0.9589; 0.5076 0.5076 0.7911; 0.7466 0.2466 0.5410; 0.7466 0.7466 0.0410; 0.7424 0.7424 0.4589; 0.7424 0.2424 0.9589; 0.5034 0.5034 0.2090"}}, "run_times": ["a search with the learned potential PET-MAD, 2 runs (24 atoms): 51 to 60 s each on 16 vCPUs (AMD EPYC, Intel Xeon).", "PBEsol permittivity and Born charges by perturbation theory in Quantum ESPRESSO (24 atoms): 1,141 s on 16 vCPUs (AMD EPYC).", "PBEsol forces on displaced atoms in Quantum ESPRESSO, 3 runs (24 atoms): 339 to 393 s each on 16 vCPUs (AMD EPYC)."]}